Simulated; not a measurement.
{"formula": "Ti2Rh3Sn2", "space_group": "R3m", "property": "magnetic moments under pressure", "method": {"name": "r²SCAN, from cells of slightly less and more volume with the shape and atoms relaxed, at 0 K", "program": "dft", "known_error": "In our tests of r²SCAN on three strongly magnetic metals, the net moment's fall with pressure was within 12% of the measured one in two of them, but three times too small in YFe₂, and in 29 crystals whose d ln m/d ln V was 1 or more, another meta-GGA found no magnetic order in half, and typically differed by a factor of two in the rest."}, "notes": ["The values leave out spin–orbit coupling.", "The remaining notes are on the crystal's structure and ground state.", "The magnetic orders were compared without spin–orbit coupling, which is strong on Rh, and can change which is lowest."], "caution": "The crystal's structure or ground state is in some doubt; see the notes after the results.", "values": {"log_moment_slope_with_log_volume": 0.14, "hydrostatic_bulk_modulus_GPa": 171}, "structure": {"cell": {"a": 4.397, "c": 21.418}, "sites": [["Ti", "3a", 0, 0, 0], ["Ti", "3a", 0, 0, 0.4928], ["Rh", "3a", 0, 0, 0.1237], ["Rh", "3a", 0, 0, 0.6192], ["Rh", "3a", 0, 0, 0.8712], ["Sn", "3a", 0, 0, 0.2524], ["Sn", "3a", 0, 0, 0.7425]], "relaxed_in": "r²SCAN", "starting_structure": "a guess, made by putting other elements into another crystal's structure, and relaxing or resizing it with learned potentials"}, "ground_state": {"method": "r²SCAN", "program": "dft", "energy_above_hull_meV_per_atom": 0, "magnetic_order": "ferromagnetic"}, "notes_on_the_results": {"notes": ["With 2% less and more volume (steps of 0.02 in ln V), and the shape and atoms relaxed, in the same magnetic order, the pressure changes by +3.58 and −3.26 GPa, which is a bulk modulus of 171 GPa. Each 1% of volume changes a by 0.31% and c by 0.37%.", "The integral of the spin density's size, which is 0.16 μB per atom, changes by −0.28% when squeezed and by +0.30% when stretched, so d ln m/d ln V is 0.14. The net moment doesn't change.", "The remaining notes are on the crystal's structure and ground state.", "DFT often gives a metal weak moments that the real one lacks, so this one's may not be real."]}, "run_times": {"this_property": ["r²SCAN relaxation in a fixed cell, 5 runs (7 atoms, 864 k-points, spin-polarised): from 18 s (1 step) to 40 s (5 steps) on 16 vCPUs (AMD EPYC), summing to 2.4 min."]}}